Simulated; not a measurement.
{"formula": "K2PuAs2O6", "space_group": "C2/m", "property": "refractive index and optical absorption", "method": {"name": "r²SCAN by independent particles, moved to HSE06's gap, without excitons, local fields, phonons or spin–orbit coupling", "program": "dft", "known_error": "We have no test on magnets, and in our tests on 54 other crystals with direct gaps over 1.2 eV, it missed the refractive index measured below the gap by 3% on average."}, "notes": ["Spin–orbit coupling, which is left out, splits a partly filled f shell, and may change the gap and this spectrum markedly.", "The onsets share the error of HSE06's gap. We have no test on such magnets, and in our tests on four magnetic dioxides of actinides HSE06 missed the measured gap by 0.3 eV on average.", "Coordinates of k are in the reciprocal axes of the conventional cell.", "The remaining notes are on the crystal's structure and ground state.", "A partly filled 5f shell has several states in r²SCAN, and a calculation can end in one that is up to 0.1 eV per atom above the lowest, with another gap and another ranking of the magnetic orders.", "r²SCAN puts the filled 5f levels of plutonium too high and the empty ones too low, so the real gap may be much wider than r²SCAN's, as it was by 1.5 to 2 eV in our tests of three dioxides.", "r²SCAN can choose the wrong magnetic order, or give one to a crystal that really has none."], "caution": "Some of these results are doubtful; see the notes after them.", "values": {"refractive_index_at_long_wavelengths": 1.8, "electronic_permittivity": 3.24, "refractive_index_at_589_nm": 1.85, "refractive_index_at_589_nm_by_polarisation": {"at 4° from c": 1.73, "along b": 1.9, "nearly perpendicular to the bc plane": 1.91}, "birefringence_at_long_wavelengths": 0.147, "birefringence_at_589_nm": 0.179, "abbe_number": 19, "onset_of_direct_absorption_at_1_per_μm_eV": 3.21, "onset_above_band_gap_eV": 0.37, "onset_of_direct_absorption_at_10_per_μm_eV": 4.26, "direct_absorption_at_589_nm_per_μm": 0, "efficiency_of_an_ideal_solar_cell_0.5_μm_thick_by_direct_absorption_percent": 2.4}, "structure": {"cell": {"a": 10.208, "b": 5.937, "c": 6.942, "beta": 90.01}, "sites": [["K", "4i", 0.3334, 0, 0.8134], ["Pu", "2a", 0, 0, 0], ["As", "4i", 0.335, 0, 0.2954], ["O", "4i", 0.1841, 0, 0.1696], ["O", "8j", 0.0882, 0.2725, 0.8212]], "relaxed_in": "r²SCAN", "starting_structure": "a calculated one from the Alexandria database"}, "ground_state": {"method": "r²SCAN", "program": "dft", "energy_above_hull_meV_per_atom": 59, "magnetic_order": "ferromagnetic", "kind_of_order_is_decided_in_this_method": false}, "notes_on_the_results": {"notes": ["Every transition is moved up by 1.80 eV, which makes the least direct gap 2.97 eV, as in HSE06. The band gap in HSE06 is 2.84 eV, and without phonons nothing is absorbed between the two.", "The transition across r²SCAN's least direct gap, at the zone-boundary point k = (1, 0, −0.5), is forbidden or nearly so: its Kane energy 2|p|²/m is under 0.01 eV. No transition at that point up to 3.0 eV higher has a mean Kane energy of 1 eV.", "Some polarisation reaches 1 per μm at 3.19 eV, and at 3.50 eV all of them do, a spread of 0.31 eV. The first polarisation lies nearly perpendicular to the bc plane and the last along c, 84° apart.", "Up to 10 eV, the mean ε₂, smoothed by 0.1 eV, has 5 peaks, of which the lowest in energy and the most prominent are 0.61 at 3.6 eV, 1.3 at 4.7 eV, 1.8 at 6.1 eV and 3.3 at 7.8 eV.", "Sunlight (AM1.5G) offers 2.8 mA/cm² above the band gap of 2.84 eV, of which a film 500 nm thick on a mirror, with no reflection at its front, absorbs 1.1 by direct transitions. With only the radiative loss of a perfect absorber with that gap, a film's efficiency would be 2.4%. That is as uncertain as the absorption near the edge.", "The shift exceeds the gap that it corrects, so the strength of the absorption near the edge is uncertain. Where that absorption is strong, the index is uncertain too, even at long wavelengths. In a magnet one shift for all transitions is crude, and those within an ion's own shell, which colour many such crystals, are missing. Local fields, which are strong in a molecule or a molecular ion, would lower the index most along its bonds, and can halve the birefringence. With Pu, spin–orbit coupling could lower the edge by anything from almost nothing to about 1.2 eV, and no value from this spectrum is corrected for that. If p, d or f levels of Pu form a band edge, spin–orbit coupling mixes them, which can brighten a weak or forbidden transition, though not one that parity forbids, and can shrink the spread between polarisations. r²SCAN misplaces the f levels of Pu, so the transitions from or to them are unreliable.", "The remaining notes are on the crystal's structure and ground state.", "The crystal's structure is within 0.1 Å of space group P-3m1.", "The ground state's moments on plutonium are the spins alone, without the orbital moments that spin–orbit coupling brings. The real moments on plutonium, and their order, may be quite different, or they may vanish.", "The magnetic order is undecided, since the lowest states are too close to rank with confidence.", "The gap depends on the order: in r²SCAN and on the same k-points, another state, with opposed spins and no net moment, has a gap that is 0.12 eV wider."]}, "run_times": {"this_property": ["HSE06 single point with band energies, 2 runs (11 atoms, 36 k-points, bands at 5 k-points, spin-polarised): 4.8 to 7.6 min each on 16 vCPUs (Intel Xeon).", "PBEsol+U single point, 2 runs (11 atoms, 18 k-points, spin-polarised): 13 to 23 s each on 4 vCPUs (Intel Xeon).", "PBEsol+U search for the lowest filling of the orbitals (11 atoms, 18 k-points, spin-polarised, light settings): 2.2 min on 4 vCPUs (Intel Xeon).", "r²SCAN single point with independent-particle optics, 2 runs (11 atoms, 180 k-points, spin-polarised): 44 s (1 k-point for the optics, 28 empty bands) and 4.0 min (54 empty bands, k·p interpolation between the k-points) on 16 vCPUs (Intel Xeon).", "Together these used 4.8 vCPU-hours."]}}